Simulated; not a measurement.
{"formula": "Ca6N3HCl2", "space_group": "P-3m1", "property": "spin–orbit splittings at the band edges", "method": {"name": "r²SCAN with spin–orbit coupling", "program": "dft", "known_error": "In our tests on 11 semiconductors with no atom heavier than tellurium, r²SCAN's split-off energies were typically 5% under the measured ones (in Carrier and Wei, arXiv:cond-mat/0403409), while its gaps are usually too narrow, and its spin splittings have had only one test against measurement (Sakano et al., arXiv:1205.3005)."}, "notes": ["The bands, and so the gap, were made self-consistent with spin–orbit coupling, with no atom moved.", "The crystal has an inversion, which with time reversal keeps every level twofold, so no band's spins are split.", "The remaining notes are on the crystal's structure and ground state.", "The gap in r²SCAN is typically 20 to 30% too narrow, by our tests."], "structure": {"cell": {"a": 3.62, "c": 18.97}, "sites": [["Ca", "2c", 0, 0, 0.2832], ["Ca", "2d", "1/3", "2/3", 0.0648], ["Ca", "2d", "1/3", "2/3", 0.5874], ["N", "1a", 0, 0, 0], ["N", "2d", "1/3", "2/3", 0.3478], ["H", "1b", 0, 0, 0.5], ["Cl", "2d", "1/3", "2/3", 0.826]], "relaxed_in": "r²SCAN", "starting_structure": "a calculated one, made by putting other elements into a structure from the Materials Project or the Crystallography Open Database and relaxing it with the learned potential PET-OMat"}, "values": {"r²SCAN_gap_without_the_coupling_eV": 2.62, "r²SCAN_gap_with_the_coupling_eV": 2.62, "valence_top_at": "L", "conduction_bottom_at": "L", "valence_spin_splitting_meV": 0, "valence_spin_splitting_coefficient_α_eV_Å": 0, "conduction_spin_splitting_meV": 0, "conduction_spin_splitting_coefficient_α_eV_Å": 0}, "ground_state": {"method": "r²SCAN", "program": "dft", "energy_above_hull_meV_per_atom": 2, "magnetic_order": "none"}, "notes_on_the_results": {"notes": ["Without the coupling, neither edge is a threefold level that lies clear of the other bands, so no split-off energy is given."]}, "run_times": {"this_property": ["r²SCAN+SOC single point with band energies (12 atoms, 98 k-points, with a search for the band edges over many further k-points): 6 s on 16 vCPUs (AMD EPYC)."]}}